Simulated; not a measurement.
{"formula": "RbSeS2", "space_group": "P1", "property": "effective masses", "method": {"name": "r²SCAN+rVV10 without spin–orbit coupling or phonons, as the bare bands' conductivity masses, averaged over each edge's carriers at 300 K", "program": "The DFT code and BoltzTraP2 26.3.1", "known_error": "In our tests against HSE06 with spin–orbit coupling, r²SCAN's mean masses were 8% off for the electrons of 12 semiconductors and 13% off for the holes of nine, which were mostly too light."}, "notes": ["A carrier's mass is the harmonic mean over directions.", "The distance to the next band is the least at one k-point, among the states within 0.1 eV of the edge.", "Coordinates of k are in the reciprocal axes of the conventional cell.", "The remaining notes are on the crystal's structure and ground state.", "The gap in r²SCAN+rVV10 is typically 20 to 30% too narrow, by our tests."], "structure": {"cell": {"a": 6.082, "b": 6.527, "c": 6.792, "alpha": 88.42, "beta": 74.71, "gamma": 66.31}, "sites": [["Rb", "1a", 0, 0, 0], ["Rb", "1a", 0.4823, 0.663, 0.4029], ["Se", "1a", 0.4767, 0.3483, 0.8589], ["Se", "1a", 0.9265, 0.1508, 0.5047], ["S", "1a", 0.1126, 0.4672, 0.1326], ["S", "1a", 0.1929, 0.3175, 0.3937], ["S", "1a", 0.5215, 0.0158, 0.7227], ["S", "1a", 0.6417, 0.7582, 0.8977]], "relaxed_in": "r²SCAN+rVV10", "starting_structure": "a calculated one from the Alexandria database"}, "values": {"electron_mass_mₑ": 0.89, "electron_masses_by_direction_mₑ": {"at 6° from [10−1]": 0.4, "at 12° from [101]": 2.2, "at 10° from the normal to the ac plane": 2.2}, "electron_density_of_states_mass_mₑ": 1.4, "effective_density_of_conduction_states_at_300_K_per_cm3": 4.2e+19, "conduction_bottom_at": "zone-boundary point k = (0.5, 0.5, 0)", "distance_to_the_next_conduction_band_eV": 0.5, "hole_mass_mₑ": 1.2, "hole_masses_by_direction_mₑ": {"at 4° from [10−1]": 0.48, "at 21° from [1−10]": 3.5, "at 17° from [011]": 6.5}, "hole_density_of_states_mass_mₑ": 2.7, "effective_density_of_valence_states_at_300_K_per_cm3": 1.1e+20, "valence_top_at": "near k = (0.32, 0.32, −0.15)", "distance_to_the_next_valence_band_eV": 0.22}, "ground_state": {"method": "r²SCAN+rVV10", "program": "dft", "energy_above_hull_meV_per_atom": 61, "magnetic_order": "none"}, "run_times": {"this_property": ["r²SCAN+rVV10 single point with band energies, 5 runs (8 atoms, 48 k-points): from 5 s (bands at 122 k-points) to 38 s (bands at 320 k-points) on 16 vCPUs, summing to 84 s.", "r²SCAN+rVV10 single point with band energies (8 atoms, 48 k-points, bands at 1 k-point): 12 s on 4 vCPUs (Intel Xeon).", "BoltzTraP2, band interpolation and Boltzmann transport (8 atoms, 4 bands, 664 irreducible k-points): 12 s on 4 vCPUs (AMD EPYC).", "Together these used 24 vCPU-minutes."]}}